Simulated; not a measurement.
{"formula": "C12H8Cl3NO2S", "space_group": "P-1", "property": "Bader charges", "method": {"name": "r²SCAN+rVV10, with Bader's analysis of the density", "program": "our DFT code", "known_error": "In our tests on over 100 crystals, our DFT code's and VASP's mean charges of an element differed by 0.01 e in the median, and by about 0.3 e at most, in perchlorates, where our DFT code's match a calculation with all the electrons."}, "notes": ["Sites are numbered by element in the order of the structure's list, and are given only where an element's atoms differ by 0.05 e or more.", "A Bader charge is not an oxidation state: in a salt it's usually smaller, and in an alloy it also counts how the atoms share the space.", "Our own script averages the atoms' charges, and gives any maximum of the density on a bond between two like atoms of a non-metal or metalloid to those atoms.", "The remaining notes are on the crystal's structure and ground state.", "In a crystal of molecules, the gap in r²SCAN+rVV10 was typically 35 to 45% narrower than by G₀W₀ in our tests."], "values": {"mean_charges_e": {"C": 0.05, "H": 0.15, "O": -1.39, "N": -1.46, "S": 3.19, "Cl": -0.24}, "charges_of_unlike_sites_e": {"C1": 0.03, "C2": 0.06, "C3": 0.05, "C4": 0.04, "C5": 0.05, "C6": 0.04, "C7": 0.02, "C8": 0.05, "C9": 0.0, "C10": 0.4, "C11": -0.2, "C12": 0.05, "H1": 0.09, "H2": 0.08, "H3": 0.1, "H4": 0.09, "H5": 0.1, "H6": 0.09, "H7": 0.5, "H8": 0.12}, "mean_basin_volumes_Å3": {"C": 10.4, "H": 5.8, "O": 17.0, "N": 13.6, "S": 5.6, "Cl": 30.3}}, "structure": {"cell": {"a": 4.876, "b": 11.266, "c": 12.965, "alpha": 115.43, "beta": 88.96, "gamma": 96.38}, "sites": [["C", "2i", 0.0105, 0.1151, 0.2884], ["C", "2i", 0.0255, 0.2438, 0.7618], ["C", "2i", 0.0572, 0.2316, 0.6512], ["C", "2i", 0.0397, 0.8557, 0.8853], ["C", "2i", 0.081, 0.6972, 0.3912], ["C", "2i", 0.1223, 0.9183, 0.8162], ["C", "2i", 0.179, 0.2442, 0.1514], ["C", "2i", 0.1576, 0.6706, 0.1714], ["C", "2i", 0.2278, 0.2157, 0.3251], ["C", "2i", 0.2637, 0.6119, 0.3211], ["C", "2i", 0.309, 0.28, 0.2569], ["C", "2i", 0.3052, 0.5986, 0.2102], ["H", "2i", 0.0547, 0.9365, 0.66], ["H", "2i", 0.0523, 0.7078, 0.4776], ["H", "2i", 0.1396, 0.1899, 0.7946], ["H", "2i", 0.147, 0.8838, 0.9662], ["H", "2i", 0.2449, 0.2942, 0.0986], ["H", "2i", 0.3351, 0.2429, 0.4059], ["H", "2i", 0.3496, 0.5616, 0.4515], ["H", "2i", 0.4507, 0.536, 0.1557], ["O", "2i", 0.2777, 0.5902, 0.601], ["O", "2i", 0.2941, 0.5772, 0.7878], ["N", "2i", 0.4101, 0.5491, 0.3719], ["S", "2i", 0.4331, 0.5843, 0.6922], ["Cl", "2i", 0.2071, 0.6537, 0.0331], ["Cl", "2i", 0.2794, 0.1229, 0.5635], ["Cl", "2i", 0.3964, 0.043, 0.8627]], "relaxed_in": "r²SCAN+rVV10", "starting_structure": "a measured one from the Crystallography Open Database"}, "ground_state": {"method": "r²SCAN+rVV10", "program": "our DFT code", "energy_above_hull_meV_per_atom": 293, "magnetic_order": "none"}, "notes_on_the_results": {"notes": ["The remaining notes are on the crystal's structure and ground state.", "Its volume ends 7% smaller than in the measured structure from which it began. The calculation leaves out thermal and zero-point expansion."]}, "run_times": {"this_property": ["Our DFT code, r²SCAN+rVV10 single point with Bader charges (54 atoms, 72 k-points): 50 s on 16 vCPUs (Intel Xeon)."]}}